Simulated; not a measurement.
{"formula": "Ag2PbInCl8", "space_group": "P2/m", "property": "band gap", "method": {"name": "HSE06, without phonons or spin–orbit coupling", "program": "dft", "known_error": "In our tests HSE06 and r²SCAN disagreed on which magnets are half-metals, as on Co₂MnSi and Co₂FeSi, and we have no test of one spin's gap against measurement."}, "notes": ["HSE06 exaggerates a metal's splitting of the spins, and can make a half-metal of one that really has no such gap, or no moments.", "The calculation keeps the crystal's symmetry, so it could miss a gap that needs orbitals or charges to order, or atoms to pair.", "The remaining notes are on the crystal's structure and ground state.", "Without a U, r²SCAN+rVV10 can turn an insulating oxide or halide with moments into a metal.", "r²SCAN+rVV10 can give a metal moments that are too large, or that the real one lacks, and can choose the wrong order."], "caution": "The crystal's structure or ground state is in some doubt; see the notes after the results.", "structure": {"cell": {"a": 6.112, "b": 7.957, "c": 6.43, "beta": 93.95}, "sites": [["Ag", "2i", 0, 0.2538, 0], ["Pb", "1g", 0.5, 0, 0.5], ["In", "1h", 0.5, 0.5, 0.5], ["Cl", "2m", 0.2301, 0, 0.1301], ["Cl", "2n", 0.2408, 0.5, 0.16], ["Cl", "4o", 0.2642, 0.279, 0.6508]], "relaxed_in": "r²SCAN+rVV10", "starting_structure": "a calculated one from the Alexandria database"}, "values": {"band_gap_eV": 0.0, "gap_of_one_spin_eV": 3.36, "sizes_of_the_largest_moments_within_atomic_spheres_μB": {"Ag": 0.19, "Cl": 0.16}}, "ground_state": {"method": "r²SCAN+rVV10", "program": "dft", "energy_above_hull_meV_per_atom": 57, "band_gap_eV": 0.0, "band_gap_with_spin_orbit_eV": 0.0, "magnetic_order": "ferromagnetic", "kind_of_order_is_decided_in_this_method": false}, "notes_on_the_results": {"notes": ["It is a half-metal in HSE06: the majority spin has a gap of 3.36 eV, with the Fermi level about 0.3 eV above the gap's lower edge.", "In r²SCAN+rVV10 it is a half-metal too.", "The remaining notes are on the crystal's structure and ground state.", "The crystal's strongest bonds, judged by their lengths, formed layers before its relaxation, and now form a three-dimensional network.", "The magnetic order is undecided, since the lowest states are too close to rank with confidence.", "The ground state's Fermi level lies about 0.3 eV below a gap of about 2.3 eV, with 1 hole between them for every 12 atoms."]}, "run_times": {"this_property": ["HSE06 single point with band energies (12 atoms, 60 k-points, bands at 13 k-points, spin-polarised): 99 s on 16 vCPUs (Intel Xeon).", "PBEsol+U single point (12 atoms, 8 k-points, spin-polarised): 8 s on 4 vCPUs (Intel Xeon).", "HSE06 single point (12 atoms, 60 k-points, spin-polarised): 67 s on 16 vCPUs (Intel Xeon).", "Together these used 45 vCPU-minutes."]}}